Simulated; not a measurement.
{"formula": "MgCuAs", "space_group": "Pnma", "property": "orbital make-up of the electronic states", "method": {"name": "r²SCAN, with Löwdin's projections of the states", "program": "our DFT code", "known_error": "In our tests on 61 crystals, our DFT code and VASP agreed within 0.05 eV on a centre and 1 point on a share nine times in ten, but another choice of orbitals often changes a share by 10 to 60% of itself, and typically moves a centre by 0.1 eV, or by 0.3 for an early metal's d and 0.7 for a metal's p."}, "notes": ["Our DFT code projects the states on free atoms' orbitals, made orthogonal by Löwdin's method, and our own script averages over energy, so counts and shares are approximate.", "A shell's centre is the mean energy of the middle 80% of its filled states, over all its element's atoms, and its marks are the means around their 10% and 90% points. Its count includes its share of the bonds, so a formally empty shell has one too.", "Energies are from the valence-band top, and states are counted down to −12 eV, or −17 for As 4s and As 4p. A shell may have gaps between its marks, so its centre is a mean and needn't be a level. Weight in a distant band can pull a mark far out, and the centre too.", "The shares of the highest filled and the lowest empty state are means over any states that are degenerate with them. Those within 0.3 eV can differ, since a flatter band nearby can outweigh that state."], "caution": "Some of these results are doubtful; see the notes after them.", "structure": {"cell": {"a": 13.443, "b": 3.956, "c": 7.347}, "sites": [["Mg", "4c", 0.1071, 0.25, 0.0575], ["Mg", "4c", 0.358, 0.25, 0.1725], ["Cu", "4c", 0.0665, 0.25, 0.4298], ["Cu", "4c", 0.3154, 0.25, 0.8012], ["As", "4c", 0.2532, 0.25, 0.4795], ["As", "4c", 0.5004, 0.25, 0.7491]], "relaxed_in": "r²SCAN", "starting_structure": "a measured one from the Crystallography Open Database"}, "values": {"filled_shells": {"Cu 3d": {"electrons_per_atom": 9.8, "centre_eV": -3.62, "lower_mark_eV": -4.9, "upper_mark_eV": -2.3}, "As 4s": {"electrons_per_atom": 1.8, "centre_eV": -11.95, "lower_mark_eV": -12.9, "upper_mark_eV": -7.0}, "As 4p": {"electrons_per_atom": 4.7, "centre_eV": -4.01, "lower_mark_eV": -6.6, "upper_mark_eV": -1.2}}, "shares_within_0.3_eV_of_the_valence_band_top_percent": {"As 4p": 73, "Cu 3d": 22, "the rest": 5}, "shares_within_0.3_eV_of_the_conduction_band_bottom_percent": {"Cu 3d": 12, "As 4s": 9, "As 4p": 8, "the rest": 71}, "shares_of_the_highest_filled_state_percent": {"As 4p": 75, "Cu 3d": 22, "the rest": 3}, "shares_of_the_lowest_empty_state_percent": {"As 4s": 50, "As 4p": 3, "Cu 3d": 1, "the rest": 46}}, "ground_state": {"method": "r²SCAN", "program": "our DFT code", "energy_above_hull_meV_per_atom": 18, "magnetic_order": "none"}, "notes_on_the_results": {"notes": ["The rest of the states lies in shells that aren't named, such as most elements' outer s, or in no orbital, as between the atoms. At the conduction-band bottom it is so large that the named shells are a poor description. Most metals' empty p shells aren't projected on, so their neighbours' counts and shares take in part of that weight.", "The remaining notes are on the crystal's structure and ground state.", "In r²SCAN, a gap as narrow as this crystal's is often half the real one, or less."]}, "run_times": {"this_property": ["Our DFT code, r²SCAN single point with density of states (24 atoms, 96 k-points, 560-point k-mesh for the density of states): 81 s on 16 vCPUs (AMD EPYC)."]}}